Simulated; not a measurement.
{"formula": "Eu2(CN2)Cl2", "space_group": "C2/m", "property": "phonon spectrum", "method": {"name": "harmonic phonons by finite displacements in r²SCAN", "program": "The DFT code for the forces and phonopy 4.13 for the interpolation, with our own scripts for the force constants and sums", "known_error": "In our tests of r²SCAN on magnetic insulators, mostly with a U, the highest optical frequency at Γ, without any longitudinal shift, was typically 1% from the measured one and at worst 35% (17 crystals), and the entropy, which lacks the spins' part, up to 22% too low (4)."}, "notes": ["The force constants are from frozen waves at 6 distinct wavevectors, on a superlattice that is at least 8 Å across.", "The LO–TO splitting is from Born charges and ε∞ found by perturbation theory with PBEsol+U, on the crystal as relaxed in PBEsol+U, with a U of 8.8 eV on Eu, so the longitudinal modes and the highest frequency are less sure than the rest.", "The optical frequencies at Γ are without the shift of the longitudinal modes.", "On a superlattice under 10 Å across the displacements may be off by 5% or more, since it has few of the long waves on which they rest.", "The sums over the modes are given whether or not the crystal survives to each temperature, and leave out anharmonicity, thermal expansion and the spins' part.", "An instability between the calculated wavevectors could be missed, as could a weak one to a uniform strain.", "The Debye temperature is that of a Debye spectrum with the same mean frequency, and can lie far from the usual one, which rests on the sound waves.", "The dispersion's lines are in the reciprocal axes of the conventional cell, and run from Γ up to the wave that doubles the primitive cell. A point with * is interpolated, which is least sure for the lowest branches, and can make a real mode imaginary. At ζ = 0 the longitudinal modes have their shift for that direction. On a superlattice under 10 Å across, a low mode with * can be off by half or more, as one was in our test of HfVGe.", "Wavevectors q are in the reciprocal axes of the conventional cell.", "The remaining notes are on the crystal's structure and ground state.", "r²SCAN can make the volume of a compound of divalent Eu 5% too small.", "r²SCAN puts europium's filled 4f states too high, so the real gap may be much wider than r²SCAN's.", "r²SCAN can choose the wrong magnetic order, or give one to a crystal that really has none."], "values": {"has_imaginary_modes": false, "highest_frequency_cm-1": 2099, "optical_frequencies_at_gamma_cm-1": [72, 73, 122, 128, 138, 144, 164, 174, 194, 211, 232, 254, 271, 286, 652, 655, 1285, 2024], "highest_longitudinal_frequency_at_gamma_cm-1": 2099, "frequencies_at_zone_boundary_cm-1": {"q = (0, 0, 1/2)": [31, 45, 60, 66, 71, 91, 129, 136, 164, 171, 189, 192, 214, 232, 271, 276, 286, 655, 656, 1285, 2030], "q = (1, 0, 0)": [43, 61, 71, 95, 98, 117, 120, 139, 144, 146, 177, 185, 230, 248, 248, 270, 293, 650, 655, 1283, 2094], "q = (1, 0, 1/2)": [53, 61, 66, 73, 105, 116, 125, 138, 140, 141, 185, 194, 227, 247, 248, 270, 291, 650, 655, 1283, 2086], "q = (1/2, 1/2, 1/2)": [54, 68, 70, 78, 104, 128, 133, 136, 150, 168, 169, 189, 214, 224, 263, 266, 307, 650, 657, 1283, 2028], "q = (1/2, 1/2, 0)": [64, 65, 80, 87, 102, 121, 123, 139, 153, 162, 177, 186, 214, 224, 263, 269, 306, 650, 658, 1283, 2029]}, "dispersion_cm-1": {"(ζ, 0, 0)": {"ζ = 0": [0, 0, 0, 72, 73, 122, 128, 138, 145, 174, 184, 194, 232, 254, 264, 271, 286, 654, 655, 1285, 2091], "ζ = 1/4*": [18, 20, 39, 72, 77, 118, 127, 138, 146, 168, 186, 192, 234, 250, 261, 277, 284, 653, 655, 1284, 2092], "ζ = 1/2*": [32, 39, 71, 72, 88, 111, 124, 138, 147, 159, 178, 194, 238, 242, 255, 279, 285, 652, 655, 1284, 2093], "ζ = 3/4*": [41, 55, 71, 90, 100, 108, 121, 139, 146, 151, 175, 190, 234, 244, 250, 273, 291, 651, 655, 1283, 2094], "ζ = 1": [43, 61, 71, 95, 98, 117, 120, 139, 144, 146, 177, 185, 230, 248, 248, 270, 293, 650, 655, 1283, 2094]}, "(0, ζ, 0)": {"ζ = 0": [0, 0, 0, 72, 73, 122, 138, 144, 155, 164, 174, 194, 211, 254, 271, 284, 286, 652, 661, 1285, 2024], "ζ = 1/4*": [32, 38, 68, 71, 94, 115, 134, 145, 151, 162, 177, 192, 212, 242, 261, 283, 295, 651, 660, 1285, 2020], "ζ = 1/2*": [61, 72, 74, 92, 101, 115, 129, 132, 151, 170, 171, 190, 217, 228, 248, 280, 302, 650, 658, 1284, 2027], "ζ = 3/4*": [69, 71, 90, 93, 94, 108, 120, 130, 147, 158, 180, 186, 221, 238, 247, 286, 288, 650, 656, 1282, 2065], "ζ = 1": [43, 61, 71, 95, 98, 117, 120, 139, 144, 146, 177, 185, 230, 248, 248, 270, 293, 650, 655, 1283, 2094]}, "(0, 0, ζ)": {"ζ = 0": [0, 0, 0, 72, 73, 122, 128, 138, 162, 174, 190, 194, 211, 232, 271, 283, 286, 655, 658, 1285, 2031], "ζ = 1/8*": [11, 14, 20, 71, 72, 119, 128, 138, 163, 174, 190, 193, 212, 232, 270, 282, 286, 655, 657, 1285, 2031], "ζ = 1/4*": [21, 28, 40, 69, 70, 111, 128, 137, 163, 173, 191, 192, 213, 232, 270, 280, 286, 655, 657, 1285, 2031], "ζ = 3/8*": [28, 39, 58, 65, 68, 100, 129, 137, 163, 172, 190, 192, 214, 232, 270, 278, 286, 655, 657, 1285, 2030], "ζ = 1/2": [31, 45, 60, 66, 71, 91, 129, 136, 164, 171, 189, 192, 214, 232, 271, 276, 286, 655, 656, 1285, 2030]}}, "density_of_states": {"bin_width_cm-1": 200, "percent_of_modes": [57, 24, 0, 10, 0, 0, 5, 0, 0, 0, 5]}, "mean_frequency_cm-1": 349, "mean_frequency_by_element_cm-1": {"Eu": 92, "C": 846, "N": 554, "Cl": 153}, "debye_temperature_of_the_mean_frequency_K": 670, "widest_gap_cm-1": 733, "branch_groups": [{"branches": 12, "range_cm-1": [0, 204], "kinetic_energy_percent": {"Eu": 48, "Cl": 48}}, {"branches": 5, "range_cm-1": [211, 307], "kinetic_energy_percent": {"N": 74, "C": 17}}, {"branches": 2, "range_cm-1": [649, 661], "kinetic_energy_percent": {"C": 66, "N": 34}}, {"branches": 1, "range_cm-1": [1282, 1286], "kinetic_energy_percent": {"N": 100}}, {"branches": 1, "range_cm-1": [2019, 2099], "kinetic_energy_percent": {"C": 71, "N": 29}}], "zero_point_energy_meV_per_atom": 64.9, "vibrational_free_energy_meV_per_atom": {"50 K": 64, "100 K": 61, "200 K": 43, "298 K": 17, "600 K": -101, "1000 K": -311}, "vibrational_entropy_J_per_K_mol_atoms": {"50 K": 3.7, "100 K": 10.6, "200 K": 21.7, "298 K": 29.4, "600 K": 44.5, "1000 K": 56.4}, "isochoric_heat_capacity_J_per_K_mol_atoms": {"50 K": 6.7, "100 K": 13.3, "200 K": 18.3, "298 K": 20.3, "600 K": 22.6, "1000 K": 23.8}, "isochoric_specific_heat_at_298_K_J_per_g_K": 0.342, "mean_on_site_force_constant_N_per_m": {"Eu": 93, "C": 848, "N": 469, "Cl": 52}, "rms_displacement_along_one_axis_at_298_K_Å": {"Eu": 0.105, "C": 0.1, "N": 0.111, "Cl": 0.12}, "rms_displacement_along_one_axis_at_0_K_Å": {"Eu": 0.038, "C": 0.058, "N": 0.064, "Cl": 0.059}, "rms_displacement_by_axis_at_298_K_Å": {"Eu": {"a": 0.106, "b": 0.101, "c": 0.109}, "C": {"a": 0.095, "b": 0.099, "c": 0.108}, "N": {"a": 0.098, "b": 0.114, "c": 0.12}, "Cl": {"a": 0.11, "b": 0.131, "c": 0.12}}}, "structure": {"cell": {"a": 9.626, "b": 4.192, "c": 7.188, "beta": 98.31}, "sites": [["Eu", "4i", 0.3185, 0, 0.23], ["C", "2a", 0, 0, 0], ["N", "4i", 0.1158, 0, 0.9466], ["Cl", "4i", 0.3714, 0, 0.6501]], "relaxed_in": "r²SCAN", "starting_structure": "a measured one from the Crystallography Open Database"}, "ground_state": {"method": "r²SCAN", "program": "dft", "energy_above_hull_meV_per_atom": 0, "magnetic_order": "ferromagnetic"}, "notes_on_the_results": {"notes": ["The zone's boundary is listed only where a wave doubles the cell. The softest mode there has 79% of its kinetic energy on Eu and 11% on Cl, and moves the atoms mostly along b.", "The forces are those of its calculated ferromagnetic order at 0 K."]}, "run_times": {"this_property": ["r²SCAN single point (7 atoms, 192 k-points, spin-polarised): 27 s on 4 vCPUs (AMD EPYC).", "r²SCAN single point, 64 runs (spin-polarised): from 14 s (7 atoms, 192 k-points) to 40 s (14 atoms, 96 k-points) on 16 vCPUs (AMD EPYC), summing to 28 min.", "PBEsol+U single point, 2 runs (7 atoms, spin-polarised): 9 s (72 k-points) and 21 s (288 k-points) on 4 vCPUs (AMD EPYC).", "PBEsol+U relaxation (7 atoms, 72 k-points, spin-polarised, 5 steps): 15 s on 4 vCPUs (AMD EPYC).", "PBEsol+U single point with band energies (7 atoms, 288 k-points, bands at 141 k-points, spin-polarised): 12 s on 16 vCPUs (AMD EPYC).", "PBEsol+U single point with band energies (7 atoms, 288 k-points, bands at 10 k-points, spin-polarised): 22 s on 4 vCPUs (AMD EPYC).", "PBEsol+U DFPT permittivity and Born charges with their ground state (7 atoms, 72 k-points, further k-points of its own for the field's response, spin-polarised): 18 s on 16 vCPUs (AMD EPYC).", "phonopy, phonon spectrum and thermal properties from given force constants (7 atoms): 3 s on 4 vCPUs (AMD EPYC).", "phonopy, phonon density of states from given force constants (7 atoms): 2 s on 4 vCPUs (AMD EPYC).", "phonopy, phonon dispersion from given force constants (7 atoms): 2 s on 4 vCPUs (AMD EPYC).", "Together these used 7.6 vCPU-hours."]}}